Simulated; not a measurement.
{"formula": "Eu2Ir2O7", "space_group": "Fd-3m", "property": "orbital make-up of the electronic states", "method": {"name": "r²SCAN, with Löwdin's projections of the states", "program": "our DFT code", "known_error": "In our tests on 61 crystals, our DFT code and VASP agreed within 0.05 eV on a centre and 1 point on a share nine times in ten, but another choice of orbitals often changes a share by 10 to 60% of itself, and typically moves a centre by 0.1 eV, or by 0.3 for an early metal's d and 0.7 for a metal's p."}, "notes": ["Our DFT code projects the states on free atoms' orbitals, made orthogonal by Löwdin's method, and our own script averages over energy, so counts and shares are approximate.", "A shell's centre is the mean energy of the middle 80% of its filled states, over all its element's atoms, and its marks are the means around their 10% and 90% points. Its count includes its share of the bonds, so a formally empty shell has one too.", "What a shell has below the lowest energy that is counted, as in the 2s bands of N, O and F, is left out, so its count can be short.", "Energies are from the Fermi level, and states are counted down to −12 eV. A shell may have gaps between its marks, so its centre is a mean and needn't be a level. Weight in a distant band can pull a mark far out, and the centre too.", "Densities of states are of both spins, and are converged to about 5%, except beside narrow peaks and in dips. Those at the Fermi level are averaged over about 0.1 eV, so beside a steep edge they take in its tail.", "The rest of the states lies in shells that aren't named, such as most elements' outer s, or in no orbital, as between the atoms. Most metals' empty p shells aren't projected on, so their neighbours' counts and shares take in part of that weight.", "The d shell of Eu is wide enough to take in part of the neighbours' states, so its weight in the filled states and at the Fermi level can be too high.", "These states are calculated without spin–orbit coupling, which would split Eu 4f and Ir 5d.", "The remaining notes are on the crystal's structure and ground state.", "r²SCAN can make the volume of a compound of divalent Eu 5% too small. It also binds trivalent Eu too weakly, by about 0.6 eV for each Eu atom beyond its usual error, in our test against measurement.", "r²SCAN can choose the wrong magnetic order in a metal."], "caution": "The crystal's structure or ground state is in some doubt; see the notes after the results.", "structure": {"origin_choice": 2, "cell": {"a": 10.294}, "sites": [["Eu", "16c", 0, 0, 0], ["Ir", "16d", 0.5, 0.5, 0.5], ["O", "8a", 0.125, 0.125, 0.125], ["O", "48f", 0.4203, 0.125, 0.125]], "relaxed_in": "r²SCAN", "starting_structure": "a calculated one from the Materials Project"}, "values": {"filled_shells": {"Eu 5d": {"electrons_per_atom": 1.0, "centre_eV": -4.53, "lower_mark_eV": -6.8, "upper_mark_eV": -2.0}, "Eu 4f": {"electrons_per_atom": 6.4, "centre_eV": -1.17, "lower_mark_eV": -1.9, "upper_mark_eV": -0.6}, "Ir 5d": {"electrons_per_atom": 6.7, "centre_eV": -3.49, "lower_mark_eV": -7.4, "upper_mark_eV": -0.5}, "O 2p": {"electrons_per_atom": 4.8, "centre_eV": -4.4, "lower_mark_eV": -7.1, "upper_mark_eV": -1.9}}, "states_at_the_fermi_level_per_eV_per_atom": 1.07, "mean_states_per_eV_per_atom_in_ranges_from_the_fermi_level": {"−1.5 to 0 eV": 1.18, "−0.3 to 0 eV": 0.46, "0 to 0.3 eV": 0.93, "0 to 1.5 eV": 0.24}, "shares_at_the_fermi_level_percent": {"Eu 4f": 58, "Ir 5d": 21, "O 2p": 17, "Eu 5d": 2, "the rest": 2}, "states_at_the_fermi_level_per_eV_per_atom_of_its_element": {"Eu 5d": 0.091, "Eu 4f": 3.42, "Ir 5d": 1.23, "O 2p": 0.29}}, "ground_state": {"method": "r²SCAN", "program": "our DFT code", "energy_above_hull_meV_per_atom": 0, "magnetic_order": "ferromagnetic"}, "notes_on_the_results": {"notes": ["Within 1.5 eV of the Fermi level the density of states, per eV and atom and averaged over about 0.1 eV, is highest (1.99) at −0.85 eV. It stays above half of that from −1.63 to −0.53 eV, which reaches beyond those 1.5 eV. Within 1.5 eV of the Fermi level it is lowest (0.000) at +1.35 eV.", "The remaining notes are on the crystal's structure and ground state.", "Its Eu has a moment of about 6 μB, which marks it as trivalent, or nearly so. The real trivalent ion has no moment in its ground state, since its orbital moment, which is left out here, cancels its spin. r²SCAN also puts its one empty majority-spin 4f level at or just above the Fermi level, which closes any real gap or makes it far too narrow.", "r²SCAN puts europium's filled 4f states too high, which often closes a gap, and then makes its magnetic order unreliable. In that functional the crystal's electrons nearly fill whole bands, so the real one may well be a semiconductor."]}, "run_times": {"this_property": ["Our DFT code, r²SCAN single point with density of states (22 atoms, 6×6×6 k-mesh, 11×11×11 k-mesh for the density of states, spin-polarised): 43 s on 16 vCPUs (AMD EPYC)."]}}